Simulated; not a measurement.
{"formula": "Mn2SiO4", "space_group": "Pnma", "property": "formation and cohesive energy", "units": {"formation energy": "eV per atom", "cohesive energy": "eV per atom"}, "notes": ["The measured volume is a single paper's, mostly at room temperature, and other papers' can differ from it by 1 or 2%.", "These energies are for 0 K, without zero-point motion, and without spin–orbit coupling unless their method names it.", "The starting structure is a measured one from the Crystallography Open Database, with 28 atoms in the primitive cell.", "The ground states with a U are in PBE+U (U = 3.9 eV on Mn) and r²SCAN+U (U = 1.7 eV on Mn).", "Each ground state has the lowest of a few collinear magnetic orders, which needn't be the real crystal's.", "A method without structure_from relaxed the crystal itself. Its time sums all of its runs on this crystal, with any search of magnetic orders. A method with structure_from starts from that ground state, whose runs its time leaves out, and so does one with relaxed_again_from, which then relaxes the crystal by its own method. Runs on elements and free atoms, which many crystals share, are mostly left out too. Machines differ, so like runs' times can differ severalfold. K-points are counted before symmetry."], "caution": "Some of these results are doubtful; see the notes after them.", "calculated": {"learned potentials": [{"method": "PET-OMATPES (a learned potential that was trained on r²SCAN), at its own relaxed structure and not DFT's", "program": "UPET 0.3.1; MACE 0.3.16; ASE 3.30", "values": {"formation energy": -2.441}, "vCPU_hours": 0.72, "longest_run": "The learned potentials MACE-MPA-0, PET-MAD, PET-OMat and PET-OMATPES, relaxation in each (70 atoms): 2.2 min on 4 vCPUs (AMD EPYC)"}], "the local density approximation": [{"method": "LDA", "program": "our DFT code", "notes": ["Its PAW files were made for PBE, and in tests two programs' LDA formation energies typically differed by 0.01 eV per atom, and by 0.02 in oxides."], "values": {"formation energy": -2.026}, "volume_above_measured_percent": -6.9, "magnetic_order": "antiferromagnetic", "vCPU_hours": 4.4, "longest_run": "Our DFT code, LDA relaxation (28 atoms, 72 k-points, spin-polarised, 10 steps): 2.3 min on 16 vCPUs (AMD EPYC)"}], "GGAs": [{"method": "BLYP", "program": "our DFT code", "values": {"formation energy": -2.056}, "volume_above_measured_percent": 4.5, "magnetic_order": "antiferromagnetic", "vCPU_hours": 4.3, "longest_run": "Our DFT code, BLYP relaxation (28 atoms, 60 k-points, spin-polarised, 9 steps): 92 s on 16 vCPUs (AMD EPYC)"}, {"method": "PBE", "program": "VASP 6.6.1", "values": {"formation energy": -1.936}, "volume_above_measured_percent": 1.5, "magnetic_order": "antiferromagnetic"}, {"method": "PBE", "program": "our DFT code", "values": {"formation energy": -1.937}, "volume_above_measured_percent": 1.4, "magnetic_order": "antiferromagnetic", "vCPU_hours": 2.3, "longest_run": "Our DFT code, PBE relaxation (28 atoms, 36 k-points, spin-polarised, 10 steps): 1.7 min on 16 vCPUs (Intel Xeon)"}, {"method": "PBEsol", "program": "our DFT code", "values": {"formation energy": -1.922}, "volume_above_measured_percent": -2.8, "magnetic_order": "antiferromagnetic", "vCPU_hours": 3.6, "longest_run": "Our DFT code, PBEsol relaxation (28 atoms, 36 k-points, spin-polarised, 10 steps): 1.7 min on 16 vCPUs (AMD EPYC)"}, {"method": "PBEsol", "program": "VASP 6.6.1", "values": {"formation energy": -1.923}, "volume_above_measured_percent": -2.7, "magnetic_order": "antiferromagnetic"}, {"method": "revPBE", "program": "our DFT code", "values": {"formation energy": -1.866}, "volume_above_measured_percent": 4.3, "magnetic_order": "antiferromagnetic", "vCPU_hours": 2.4, "longest_run": "Our DFT code, revPBE relaxation (28 atoms, 36 k-points, spin-polarised, 11 steps): 69 s on 16 vCPUs (AMD EPYC)"}, {"method": "RPBE", "program": "our DFT code", "values": {"formation energy": -1.881}, "volume_above_measured_percent": 9.6, "magnetic_order": "antiferromagnetic", "vCPU_hours": 8.4, "longest_run": "Our DFT code, RPBE relaxation (28 atoms, 36 k-points, spin-polarised, 22 steps): 5.3 min on 16 vCPUs (AMD EPYC)", "notes_on_the_results": {"notes": ["Its relaxed structure has space group P2_12_12_1."]}}], "GGAs with dispersion forces": [{"method": "BEEF-vdW", "program": "VASP 6.6.1", "values": {"formation energy": -2.092}, "volume_above_measured_percent": 3.5, "magnetic_order": "antiferromagnetic"}, {"method": "optB86b-vdW", "program": "VASP 6.6.1", "values": {"formation energy": -2.077}, "volume_above_measured_percent": -0.9, "magnetic_order": "antiferromagnetic"}, {"method": "optB88-vdW", "program": "VASP 6.6.1", "values": {"formation energy": -2.156}, "volume_above_measured_percent": -0.1, "magnetic_order": "antiferromagnetic"}, {"method": "PBE+D3", "program": "our DFT code", "caution": "Some of these results are doubtful; see the notes after them.", "values": {"formation energy": -2.031}, "volume_above_measured_percent": -1.4, "magnetic_order": "antiferromagnetic", "vCPU_hours": 3.7, "longest_run": "Our DFT code, PBE+D3 relaxation (28 atoms, 60 k-points, spin-polarised, 6 steps): 95 s on 16 vCPUs (Intel Xeon)"}, {"method": "rev-vdW-DF2", "program": "VASP 6.6.1", "values": {"formation energy": -2.061}, "volume_above_measured_percent": -0.7, "magnetic_order": "antiferromagnetic"}, {"method": "revPBE+D3", "program": "our DFT code", "caution": "Some of these results are doubtful; see the notes after them.", "values": {"formation energy": -2.032}, "volume_above_measured_percent": -1.4, "magnetic_order": "antiferromagnetic", "vCPU_hours": 2.1, "longest_run": "Our DFT code, revPBE+D3 relaxation (28 atoms, 36 k-points, spin-polarised, 7 steps): 58 s on 16 vCPUs (AMD EPYC)"}, {"method": "rVV10", "program": "VASP 6.6.1", "values": {"formation energy": -2.06}, "volume_above_measured_percent": 2.9, "magnetic_order": "antiferromagnetic", "notes_on_the_results": {"notes": ["Its relaxed structure has space group P2_12_12_1."]}}, {"method": "vdW-DF-cx", "program": "VASP 6.6.1", "values": {"formation energy": -2.02}, "volume_above_measured_percent": -1.6, "magnetic_order": "antiferromagnetic", "notes_on_the_results": {"notes": ["Its formation energy is from antiferromagnetic fcc Mn (space group Fm-3m, not its usual form), Si (space group Fd-3m) and O₂ molecules."]}}, {"method": "vdW-DF2", "program": "VASP 6.6.1", "values": {"formation energy": -2.213}, "volume_above_measured_percent": 5.7, "magnetic_order": "antiferromagnetic"}, {"method": "vdW-DF3-opt2", "program": "VASP 6.6.1", "values": {"formation energy": -2.08}, "volume_above_measured_percent": -1.3, "magnetic_order": "antiferromagnetic", "notes_on_the_results": {"notes": ["Its formation energy is from antiferromagnetic fcc Mn (space group Fm-3m, not its usual form), Si (space group Fd-3m) and O₂ molecules."]}}, {"method": "BEEF-vdW, with its ensemble's spread", "program": "VASP 6.6.1", "relaxed_again_from": "r²SCAN+U", "magnetic_order_of_its_ground_state": "antiferromagnetic", "uncertainty_of_the_calculation": {"formation energy": 0.29}, "values": {"formation energy": -2.092}}], "meta-GGAs": [{"method": "LAK", "program": "VASP 6.6.1", "values": {"formation energy": -2.502}, "volume_above_measured_percent": 1.1, "magnetic_order": "antiferromagnetic"}, {"method": "MS2", "program": "VASP 6.6.1", "values": {"formation energy": -2.119}, "volume_above_measured_percent": -1.2, "magnetic_order": "antiferromagnetic", "notes_on_the_results": {"notes": ["Its formation energy is from antiferromagnetic distorted δ-Mn (space group I4/mmm, not its usual form), Si (space group Fd-3m) and O₂ molecules."]}}, {"method": "revTPSS", "program": "VASP 6.6.1", "notes": ["In our tests this functional took one or more elements, which it isn't run on, to energies that seem too low by over 0.1 eV per atom. A compound could do the same."], "values": {"formation energy": -2.005}, "volume_above_measured_percent": -0.7, "magnetic_order": "antiferromagnetic"}, {"method": "r²SCAN", "program": "our DFT code", "values": {"formation energy": -2.415, "cohesive energy": 5.63}, "volume_above_measured_percent": -1.0, "magnetic_order": "antiferromagnetic", "vCPU_hours": 3.6, "longest_run": "Our DFT code, r²SCAN relaxation (28 atoms, 36 k-points, spin-polarised, 6 steps): 1.7 min on 16 vCPUs (Intel Xeon)", "notes_on_the_results": {"notes": ["Its formation energy is from antiferromagnetic δ-Mn (space group Im-3m, lower in r²SCAN than its usual form), Si (space group Fd-3m) and O₂ molecules."]}}, {"method": "r²SCAN", "program": "VASP 6.6.1", "values": {"formation energy": -2.422, "cohesive energy": 5.61}, "volume_above_measured_percent": -0.9, "magnetic_order": "antiferromagnetic", "notes_on_the_results": {"notes": ["Its formation energy is from antiferromagnetic δ-Mn (space group Im-3m, lower in r²SCAN than its usual form), Si (space group Fd-3m) and O₂ molecules."]}}, {"method": "r²SCAN", "program": "ABINIT 10.8.3", "notes": ["With this program's PAW files, the formation energies of some oxides, nitrides and fluorides lay 0.04 to 0.07 eV per atom from another program's in tests."], "values": {"formation energy": -2.424}, "volume_above_measured_percent": -1.0, "magnetic_order": "antiferromagnetic", "notes_on_the_results": {"notes": ["Its formation energy is from antiferromagnetic δ-Mn (space group Im-3m, lower in r²SCAN than its usual form), Si (space group Fd-3m) and O₂ molecules."]}}, {"method": "r²SCAN+D3", "program": "our DFT code", "caution": "Some of these results are doubtful; see the notes after them.", "values": {"formation energy": -2.467}, "volume_above_measured_percent": -2.0, "magnetic_order": "antiferromagnetic", "vCPU_hours": 4.2, "longest_run": "Our DFT code, r²SCAN+D3 relaxation (28 atoms, 36 k-points, spin-polarised, 13 steps): 3.1 min on 16 vCPUs (Intel Xeon)"}, {"method": "r²SCAN+D4", "program": "our DFT code", "values": {"formation energy": -2.468}, "volume_above_measured_percent": -1.9, "magnetic_order": "antiferromagnetic", "vCPU_hours": 3.0, "longest_run": "Our DFT code, r²SCAN+D4 single point (56 atoms, 8 k-points, spin-polarised, light settings): 92 s on 4 vCPUs (Intel Xeon)"}, {"method": "r²SCAN+rVV10", "program": "our DFT code", "values": {"formation energy": -2.452, "cohesive energy": 5.76}, "volume_above_measured_percent": -2.1, "magnetic_order": "antiferromagnetic", "vCPU_hours": 4.4, "longest_run": "Our DFT code, r²SCAN+rVV10 relaxation (28 atoms, 36 k-points, spin-polarised, 6 steps): 2.2 min on 16 vCPUs (Intel Xeon)", "notes_on_the_results": {"notes": ["Its formation energy is from antiferromagnetic δ-Mn (space group Im-3m, lower in r²SCAN+rVV10 than its usual form), Si (space group Fd-3m) and O₂ molecules."]}}, {"method": "SCAN", "program": "VASP 6.6.1", "values": {"formation energy": -2.387}, "volume_above_measured_percent": -1.7, "magnetic_order": "antiferromagnetic"}], "functionals with a Hubbard U": [{"method": "PBE+U", "program": "our DFT code", "is_fitted_to_such_measurements": true, "notes": ["The reference energies of O₂, F₂, Cl₂ and each metal with a U, and most values of U, were fitted to measured formation enthalpies, which may have included this crystal's."], "values": {"formation energy": -2.548}, "volume_above_measured_percent": 4.4, "magnetic_order": "antiferromagnetic", "vCPU_hours": 5.8, "longest_run": "Our DFT code, PBE+U relaxation (28 atoms, 120 k-points, spin-polarised, 9 steps): 5.3 min on 16 vCPUs (AMD EPYC)"}, {"method": "r²SCAN+U", "program": "our DFT code", "is_fitted_to_such_measurements": true, "notes": ["The reference energies of O₂, F₂, Cl₂ and each metal with a U, and most values of U, were fitted to measured formation enthalpies, which may have included this crystal's."], "values": {"formation energy": -2.529}, "volume_above_measured_percent": 0.1, "magnetic_order": "antiferromagnetic", "vCPU_hours": 4.2, "longest_run": "Our DFT code, r²SCAN+U relaxation (28 atoms, 120 k-points, spin-polarised, 6 steps): 3.5 min on 16 vCPUs (AMD EPYC)"}], "hybrid functionals": [{"method": "B3LYP", "program": "our DFT code", "values": {"formation energy": -2.503}, "volume_above_measured_percent": 2.3, "magnetic_order": "antiferromagnetic", "vCPU_hours": 15, "longest_run": "Our DFT code, B3LYP relaxation (28 atoms, 18 k-points, spin-polarised, 7 steps): 19 min on 16 vCPUs (AMD EPYC)"}, {"method": "HSE06", "program": "our DFT code", "values": {"formation energy": -2.402}, "volume_above_measured_percent": -0.1, "magnetic_order": "antiferromagnetic", "vCPU_hours": 12, "longest_run": "Our DFT code, HSE06 relaxation (28 atoms, 18 k-points, spin-polarised, 5 steps): 8.8 min on 16 vCPUs (AMD EPYC)"}, {"method": "HSEsol", "program": "our DFT code", "values": {"formation energy": -2.467}, "volume_above_measured_percent": -2.9, "magnetic_order": "antiferromagnetic", "vCPU_hours": 12, "longest_run": "Our DFT code, HSEsol relaxation (28 atoms, 18 k-points, spin-polarised, 5 steps): 7.1 min on 16 vCPUs (AMD EPYC)"}, {"method": "PBE0", "program": "our DFT code", "values": {"formation energy": -2.414}, "volume_above_measured_percent": -0.1, "magnetic_order": "antiferromagnetic", "vCPU_hours": 13, "longest_run": "Our DFT code, PBE0 relaxation (28 atoms, 18 k-points, spin-polarised, 6 steps): 10 min on 16 vCPUs (AMD EPYC)"}, {"method": "r²SCAN0", "program": "our DFT code", "values": {"formation energy": -2.622}, "volume_above_measured_percent": -1.6, "magnetic_order": "antiferromagnetic", "vCPU_hours": 12, "longest_run": "Our DFT code, r²SCAN0 relaxation (28 atoms, 18 k-points, spin-polarised, 5 steps): 8.4 min on 16 vCPUs (AMD EPYC)"}, {"method": "r²SCANh", "program": "our DFT code", "values": {"formation energy": -2.518}, "volume_above_measured_percent": -1.2, "magnetic_order": "antiferromagnetic", "vCPU_hours": 9.6, "longest_run": "Our DFT code, r²SCANh relaxation (28 atoms, 18 k-points, spin-polarised, 4 steps): 5.2 min on 16 vCPUs (AMD EPYC)"}]}, "without_a_value": [{"methods": ["AM05 in VASP"], "why": "It ran, and gave no value of this that we count. Its report says: Elemental O couldn't be calculated in AM05, so there is no formation energy."}, {"methods": ["r²SCAN-L in VASP"], "why": "Our set-up doesn't run it."}, {"methods": ["OFR2 in VASP"], "why": "Our set-up doesn't run it."}, {"methods": ["AFQMC on cohesion"], "why": "Our set-up doesn't run it: As it's set up here, AFQMC walks closed shells at one k-point, so it takes only an insulator without moments, and this crystal isn't one."}, {"methods": ["diffusion Monte Carlo on cohesion"], "why": "Our set-up doesn't run it: As it's set up here, diffusion Monte Carlo takes only an insulator without moments, and this crystal isn't one."}, {"methods": ["the RPA on formation and cohesion"], "why": "Our set-up doesn't run it: For the magnetic cell of this crystal, with 28 atoms in 322 Å³, one of the RPA's runs could outlast the 20 hours on 32 vCPUs that a run is given here. The time also goes by a cell's electrons and its symmetry, and is longer for a metal, a magnet or a narrow gap, which take a finer k-mesh here."}], "notes_on_the_results": {"notes_on_several_methods": [{"methods": ["BLYP", "PBE", "PBEsol", "revPBE", "RPBE", "BEEF-vdW"], "note": "Its formation energy is from α-Mn (space group I-43m, taken as ferrimagnetic, unlike the real metal), Si (space group Fd-3m) and O₂ molecules."}, {"methods": ["optB86b-vdW", "optB88-vdW", "PBE+D3", "rev-vdW-DF2", "revPBE+D3", "rVV10", "vdW-DF2", "revTPSS"], "note": "Its formation energy is from antiferromagnetic γ-Mn (space group I4/mmm, not its usual form), Si (space group Fd-3m) and O₂ molecules."}, {"methods": ["PBE+D3", "revPBE+D3", "r²SCAN+D3", "HSE06+D3"], "note": "D3's coefficients change steeply with this crystal's size, which may have given it a false cell, energy, modulus or magnetic order."}, {"methods": ["LAK", "r²SCAN+D3", "r²SCAN+D4", "SCAN", "B3LYP", "HSE06", "HSEsol", "PBE0", "r²SCAN0", "r²SCANh"], "note": "Its formation energy is from antiferromagnetic δ-Mn (space group Im-3m, not its usual form), Si (space group Fd-3m) and O₂ molecules."}]}}